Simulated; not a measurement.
{"material": "AlN with Sr on 25% of the cation sites and Sn on 25% of the cation sites, stress-free", "wanted": "its permittivity, stiffness and piezoelectric constants", "series": ["AlN with 12 X on cation sites and 12 Sn on cation sites, in a cell of 48 formula units, stress-free: the element X changes", "AlN with 12 Sr on cation sites and 12 X on cation sites, in a cell of 48 formula units, stress-free: the element X changes", "AlN with n Sr on cation sites and n Sn on cation sites, in a cell of 48 formula units, stress-free: the number n changes"], "method": "Plane-wave PAW DFT in our DFT code, at 0 K, in a neutral periodic cell of 48 formula units, Al24Sr12Sn12N48, with a smooth cutoff centred at 570 eV (510 in HSE06). Structures were searched with the learned potential PET-MAD, and relaxed on the forces of r²SCAN+rVV10. The cations are in one fixed quasi-random arrangement. The cell's a and c are relaxed, and it keeps its hexagonal shape. Values in r²SCAN, PBEsol, LDA and HSE06 are each relaxed again in that functional, on its own lattice. Gaps are between the last filled and the first empty level on four k-points that include Γ, after a search for lower electronic states. Optical permittivities and Born charges are by perturbation theory, on k-points that our DFT code refines. The ions' harmonic response, the stiffness and the Berry phases are by finite differences on the k-point (¼, ¼, ¼), and in HSE06 on those four points.", "definitions": "Permittivities are relative and at fixed strain, stiffnesses are at fixed field, and piezoelectric constants are the proper ones. All are those of one domain, with no part from moving walls, hopping defects or a change of phase. Axis 3 is c, from a cation to the anion that it bonds along c, and the tensors are averaged about it. d33f = e33/C33 and e31f = e31 − e33·C13/C33 are a clamped film's, kt² = e33²/(e33² + ε₀·ε33·C33), and the sound speed is the longitudinal one at open circuit. The effective polar frequency is that at which one vibration with all the Born charges' strength would give the ions' part of the permittivity. The shifts are means along axis 3, for a field or a strain along it, and linearity is tested only there. Coordinations are Hoppe's effective ones.", "known_errors": ["Mean errors of r²SCAN+rVV10 against measurements at room temperature, with marks that were set beforehand: undoped wurtzites' stiffness, 5% on 15 values (mark 10%); undoped wurtzites' piezoelectric constants, 17% on 6 values (mark 20%); undoped wurtzites' static permittivity, 8% on 5 values (mark 15%); AlScN's stiffness, 5% on 14 values (mark 10%) and 8% on 6 changes with doping (mark 50%); AlScN's piezoelectric constants e, 10% on 11 values (mark 20%) and 22% on 2 changes with doping (mark 50%); AlScN's piezoelectric constants d, 13% on 7 values (mark 30%); d33 in wurtzite alloys other than AlScN, 57% on 4 values (mark 30%), which misses; their gain in d33, 37% on 6 changes with doping (mark 50%); AlN alloys' coupling, 36% on 7 values (mark 30%) and 65% on 2 changes with doping (mark 50%), which misses; AlN alloys' sound speed, 6% on 5 values (mark 7%) and 20% on 3 changes with doping (mark 50%); AlN alloys' static permittivity, 19% on 8 values (mark 20%); wurtzites' optical permittivity, 12% on 11 values (mark 10%) and 37% on 5 changes with doping (mark 50%), which misses.", "For AlN and its alloys alone, the sizes were off by these amounts: static permittivity −35 to +15% (9 values); constants e −13 to +24% (14 values); constants d −22 to +28% (9 values); coupling −4 to +94% (7 values); stiffness −16 to +14% (19 values); optical permittivity −6 to −3% (3 values).", "Most alloys' measured values are films' or resonators', and laboratories differ by up to about half, so that error may not all be the method's. Strained films, GaN's piezoelectric constants and hosts other than AlN, GaN and ZnO weren't checked against measurements.", "Against denser k-meshes, in three alloys, the semilocal permittivities, stiffnesses and e33 moved by 0.2% at most, and the shears' e by under 2%.", "In 8 polar cells VASP, along our DFT code's patterns of shifts, differed on average by 12.6% in the ions' part of ε33, 1.2% in e33 and 0.3% in C33.", "In 12 nitride alloys, the standard deviation between two or three quasi-random arrangements was 0 to 8% in e33, 1 to 12% in d33f and 0 to 5% in ε33."], "doubts": ["Some of these results are doubtful; see the notes after them."], "phases": {"wurtzite": {"static_permittivity_33": {"r²SCAN+rVV10": 13.61, "r²SCAN": 13.93, "HSE06": 13.67}, "static_permittivity_11": {"r²SCAN+rVV10": 11.67, "r²SCAN": 11.89, "HSE06": 11.48}, "optical_permittivity_33": {"r²SCAN+rVV10": 5.82, "r²SCAN": 5.78, "HSE06": 5.26}, "optical_permittivity_11": {"r²SCAN+rVV10": 5.6, "r²SCAN": 5.56, "HSE06": 5.13}, "e33_C_per_m2": {"r²SCAN+rVV10": 1.33, "r²SCAN": 1.33, "HSE06": 1.46}, "e31_C_per_m2": {"r²SCAN+rVV10": -0.26, "r²SCAN": -0.13, "HSE06": -0.11}, "e15_C_per_m2": {"r²SCAN+rVV10": -0.24, "r²SCAN": -0.17, "HSE06": -0.15}, "d33_pm_per_V": {"r²SCAN+rVV10": 9.2, "r²SCAN": 8.8, "HSE06": 9.5}, "d31_pm_per_V": {"r²SCAN+rVV10": -3.5, "r²SCAN": -3.0, "HSE06": -3.1}, "d15_pm_per_V": {"r²SCAN+rVV10": -4.2, "r²SCAN": -3.0, "HSE06": -2.5}, "d33f_pm_per_V": {"r²SCAN+rVV10": 6.45, "r²SCAN": 6.52, "HSE06": 7.14}, "e31f_C_per_m2": {"r²SCAN+rVV10": -0.79, "r²SCAN": -0.64, "HSE06": -0.67}, "thickness_coupling_kt2_percent": {"r²SCAN+rVV10": 6.7, "r²SCAN": 6.6, "HSE06": 7.9}, "C33_GPa": {"r²SCAN+rVV10": 207, "r²SCAN": 204, "HSE06": 204}, "C11_GPa": {"r²SCAN+rVV10": 194, "r²SCAN": 185, "HSE06": 188}, "C12_GPa": {"r²SCAN+rVV10": 100, "r²SCAN": 92, "HSE06": 92}, "C13_GPa": {"r²SCAN+rVV10": 83, "r²SCAN": 79, "HSE06": 79}, "C44_GPa": {"r²SCAN+rVV10": 57, "r²SCAN": 57, "HSE06": 58}, "sound_speed_along_c_km_per_s": {"r²SCAN+rVV10": 6.81, "r²SCAN": 6.8, "HSE06": 6.83}, "gap_eV": {"r²SCAN+rVV10": 0.31, "r²SCAN": 0.32, "PBEsol": 0.04, "LDA": 0.09, "HSE06": 1.11}, "lattice_constants_A": {"r²SCAN+rVV10": [3.433, 5.394], "r²SCAN": [3.442, 5.408], "PBEsol": [3.435, 5.397], "LDA": [3.405, 5.348], "HSE06": [3.437, 5.391]}, "no_value": {"PBEsol": "Its gap is under 0.3 eV, so no response was calculated.", "LDA": "Its gap is under 0.3 eV, so no response was calculated."}, "what_explains_them_in_r²SCAN+rVV10": {"c_over_a": 1.571, "mean_u": 0.3872, "least_and_most_buckling_of_a_column_A": [0.08, 0.93], "volume_per_cation_site_A3": 27.52, "density_g_per_cm3": 4.771, "by_element": {"Al": {"coordination": 3.8, "bond_A": 1.914, "bader_charge_e": 2.48, "born_charge_11_33_e": [2.62, 2.72], "shift_against_N_pm_per_MV_per_cm": 0.37, "shift_against_N_pm_per_percent_of_strain": 0.65}, "Sr": {"coordination": 4.2, "bond_A": 2.454, "bader_charge_e": 1.44, "born_charge_11_33_e": [2.26, 2.3], "shift_against_N_pm_per_MV_per_cm": 0.44, "shift_against_N_pm_per_percent_of_strain": 1.98}, "Sn": {"coordination": 3.9, "bond_A": 2.075, "bader_charge_e": 1.94, "born_charge_11_33_e": [3.27, 3.32], "shift_against_N_pm_per_MV_per_cm": 0.47, "shift_against_N_pm_per_percent_of_strain": 1.33}, "N": {"coordination": 3.0, "bond_A": 1.968, "bader_charge_e": -2.08, "born_charge_11_33_e": [-2.69, -2.77]}}, "largest_shear_stress_that_the_held_shape_leaves_GPa": 3.1, "effective_polar_frequency_11_33_per_cm": [452, 411], "ions'_part_of_the_permittivity_33": {"linear": 7.79, "between fields of ±1 MV/cm": 7.79}, "with_the_ions_clamped": {"e33_C_per_m2": -0.48, "C33_GPa": 322}, "ions'_part_of_e33_C_per_m2": {"linear": 1.81, "between strains of ±0.5%": 1.81}}}}, "changes": {"from": "AlN, stress-free", "the wurtzite phase's static permittivity along c": {"r²SCAN+rVV10": 4.46, "r²SCAN": 4.76, "HSE06": 4.52, "methods_agree_on_the_sign": "yes"}, "the wurtzite phase's e33, in C/m²": {"r²SCAN+rVV10": -0.18, "r²SCAN": -0.13, "HSE06": -0.07, "methods_agree_on_the_sign": "yes"}, "the wurtzite phase's d33 with its plane clamped, in pm/V": {"r²SCAN+rVV10": 2.53, "r²SCAN": 2.71, "HSE06": 3.12, "methods_agree_on_the_sign": "yes"}, "the wurtzite phase's thickness coupling kt², in %": {"r²SCAN+rVV10": -0.1, "r²SCAN": 0.2, "HSE06": 0.8, "methods_agree_on_the_sign": "too close to tell"}, "the wurtzite phase's C33, in GPa": {"r²SCAN+rVV10": -177, "r²SCAN": -180, "HSE06": -177, "methods_agree_on_the_sign": "yes"}}, "r²SCAN+rVV10_structure_of_the_wurtzite_phase": {"cell_A": [[10.299, 0.0, 0.0], [0.0, 11.892, 0.0], [0.0, 0.0, 10.787]], "fractional_positions": {"Al": "0.0059 0.9973 0.0011; 0.1661 0.2457 0.9917; 0.9825 0.0141 0.5034; 0.1156 0.2575 0.5114; 0.9755 0.1759 0.7482; 0.1348 0.4026 0.7381; 0.9825 0.6623 0.2636; 0.9854 0.4982 0.5139; 0.9908 0.6543 0.7380; 0.3416 0.1874 0.2576; 0.5151 0.4210 0.2695; 0.5253 0.2538 0.4981; 0.5156 0.9343 0.2725; 0.5262 0.9100 0.7543; 0.8274 0.2603 0.9781; 0.6809 0.9998 0.5042; 0.8315 0.2481 0.5132; 0.6706 0.1681 0.7368; 0.8291 0.4186 0.7404; 0.6699 0.4968 0.9987; 0.8301 0.9158 0.2718; 0.6790 0.4993 0.5099; 0.8341 0.7482 0.4993; 0.6849 0.6600 0.7443", "Sr": "0.9933 0.1648 0.2270; 0.1498 0.4181 0.2433; 0.1681 0.9261 0.2362; 0.1476 0.9217 0.7579; 0.3719 0.0097 0.9889; 0.3447 0.0184 0.4979; 0.3251 0.1745 0.7223; 0.5143 0.4087 0.7494; 0.3197 0.4775 0.0201; 0.3312 0.6529 0.7308; 0.7238 0.0116 0.0049; 0.8375 0.7579 0.0054", "Sn": "0.9861 0.4945 0.9815; 0.1626 0.7473 0.0064; 0.1404 0.7615 0.5029; 0.5100 0.2589 0.0053; 0.5119 0.7426 0.9879; 0.3369 0.6682 0.2680; 0.3221 0.4226 0.4905; 0.5161 0.7610 0.5156; 0.6630 0.1639 0.2571; 0.8188 0.4191 0.2537; 0.6665 0.6717 0.2610; 0.8384 0.9174 0.7281", "N": "0.9457 0.9779 0.1624; 0.2005 0.2360 0.1630; 0.9787 0.1706 0.4515; 0.1193 0.4081 0.4576; 0.9684 0.0358 0.6703; 0.1104 0.2570 0.6815; 0.9912 0.1670 0.9432; 0.1293 0.3917 0.9209; 0.9540 0.5246 0.1747; 0.1497 0.7078 0.2019; 0.9804 0.6522 0.4410; 0.1289 0.9280 0.4636; 0.9845 0.4967 0.6920; 0.1290 0.7315 0.6828; 0.0198 0.6523 0.9148; 0.1650 0.9171 0.9963; 0.3822 0.0332 0.2465; 0.5040 0.2657 0.2095; 0.3317 0.2395 0.4395; 0.5376 0.4108 0.4475; 0.3689 0.9703 0.7253; 0.5333 0.2288 0.6594; 0.3358 0.2131 0.9352; 0.5250 0.4216 0.9723; 0.3625 0.5000 0.2610; 0.5022 0.7664 0.1995; 0.3320 0.7034 0.4555; 0.5434 0.9132 0.4413; 0.2974 0.4530 0.6764; 0.5463 0.7541 0.6994; 0.3345 0.6737 0.9642; 0.5621 0.8924 0.9256; 0.6739 0.9938 0.2269; 0.7987 0.2684 0.1589; 0.6786 0.1657 0.4479; 0.8293 0.4139 0.4495; 0.6691 0.0047 0.6841; 0.8222 0.2601 0.6920; 0.6738 0.1933 0.9148; 0.8173 0.4163 0.9262; 0.6554 0.5066 0.1912; 0.8354 0.7567 0.2367; 0.6747 0.6577 0.4521; 0.8346 0.9151 0.4546; 0.7012 0.5154 0.6770; 0.8370 0.7394 0.6808; 0.6600 0.6375 0.9239; 0.9008 0.9177 0.9002"}}, "notes_on_the_results": {"doubts": ["In r²SCAN+rVV10 and r²SCAN the wurtzite phase's gap is under 0.6 eV, where a functional's error in the gap can weigh heavily on the responses."]}, "run_times": ["one phase's search with PET-MAD, and its r²SCAN+rVV10 relaxations in our DFT code, 2 runs (96 atoms): 280 to 450 s each on 8 vCPUs (Intel Xeon).", "r²SCAN+rVV10 relaxations and responses to fields and strains, for 1 phase, in our DFT code (96 atoms): 5,399 s on 16 vCPUs (Intel Xeon).", "the phases relaxed again in r²SCAN, in our DFT code, with steps from PET-MAD (96 atoms): 50 s on 8 vCPUs (AMD EPYC).", "r²SCAN relaxations and responses to fields and strains, for 1 phase, in our DFT code (96 atoms): 1,449 s on 16 vCPUs (AMD EPYC).", "the phases relaxed again in PBEsol, in our DFT code, with steps from PET-MAD (96 atoms): 36 s on 8 vCPUs (AMD EPYC).", "PBEsol relaxations and responses to fields and strains, for 1 phase, in our DFT code (96 atoms): 38 s on 16 vCPUs (Intel Xeon 6975P-C).", "the phases relaxed again in LDA, in our DFT code, with steps from PET-MAD (96 atoms): 89 s on 8 vCPUs (Intel Xeon).", "LDA relaxations and responses to fields and strains, for 1 phase, in our DFT code (96 atoms): 30 s on 16 vCPUs (Intel Xeon 6975P-C).", "HSE06 relaxations and responses to fields and strains, for 1 phase, in our DFT code (96 atoms): 246 s on one H100."]}